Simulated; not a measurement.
{"film": "amorphous In–Ga–Zn oxide (In:Ga:Zn = 3:2:1)", "defect": "one added H", "method": "Plane-wave PAW DFT in VASP 6.6.1, with the potentials In_d, Ga_d_GW, Zn, O and H, at 450 eV, in a periodic amorphous cell of about 72 metal atoms, made self-consistent at the one k-point (¼, ¼, ¼). Each run begins with a rough one in PBEsol, which in a charged cell gives a BRMIX warning, as it starts from neutral atoms. Every run is a single point at a structure that r²SCAN relaxed in our DFT code, in a cell that a learned potential had quenched. A defect's structure is a minimum from a search about one site. It needn't be the lowest there, nor its charge the stable one. The cell has one defect for about 100 O, and a uniform background cancels any charge. Its O are matched to the perfect film's by the least movement, which also names any vacant site, and a distance from the defect is from the nearest of that site and its H. r²SCAN and LAK are meta-GGAs, and HSE06 is a screened hybrid. A shift is a core electron's binding energy, as XPS sees it, less its element's mean in the perfect cell. An initial-state shift has no hole, and is that of the depth of r²SCAN's 1s level, for the metals too. A shift with the hole comes from the cost in total energy of taking an electron from one atom's O 1s, In 3d, Ga 2p or Zn 2p shell and out of the cell, while the valence electrons relax, without spin, and the atoms and the other core electrons are held. That cost less the 1s level's depth is set against its mean over eight O, or two atoms of that metal, drawn at random from the perfect cell, and the difference is added to the initial-state shift. A defect's cell is aligned with the perfect one on the levels of the half of the atoms that lie furthest from the defect. The atoms described are any hydroxyl's O, the nearest metal to any H on metal and, where electrons are trapped, the nearby metal or pair of metals whose spheres gain most s electrons in r²SCAN. Beside an H, those must also match the metals that hold the electrons in our DFT code. If that leaves no O or no metal, the most changed one is added, which is that within 4 Å whose 1s level the defect moves most, up or down. In, Ga and Zn count as bonded to O within 2.65, 2.35 and 2.5 Å, and to H within 2.45, 2.2 and 2.25, and H to O within 1.3.", "film's_making": "The film is modelled by 8 cubic, periodic and stoichiometric cells of 174 atoms, with no surface and no hydrogen of their own. A learned potential cooled each from a melt, at 10 K/ps from 1,900 to 700 K, at no pressure. r²SCAN relaxed the cells to zero pressure, though a cube keeps a shear stress of about 1 GPa, and aged them: it put a vacancy (neutral, and +2) or a proton at each O, or a hydride beside each metal atom, relaxed, undid that and relaxed again, and kept any form that was over 0.04 eV lower with no O–O or metal–metal bond. A wider search can still find lower ones. A sputtered or ALD film isn't made so, and its structure may differ.", "known_errors": "An initial-state shift can have the wrong sign beside a defect: in our first 450 or so defects, r²SCAN's hole added 0.4 to 1.0 eV at a hydroxyl, and took 0.3 to 1.0 eV from a metal with trapped electrons, 0.2 ± 0.1 from a hydride's metal and 0.1 ± 0.2 from an O beside a vacancy. Beside a charged defect that was alone, with no free carriers, the shifts would be roughly 0.2 eV higher for each positive charge and lower for each negative one, which can be 100% of them, and that isn't added. The few drawn atoms leave the zero of the shifts with a hole unsure by about 0.04 eV, or 8% of a shift of 0.5 eV. In five defects' cells, a cutoff of 600 eV or four k-points moved r²SCAN's shifts by at most 0.01 eV, or 2% of their mean size. Between gases, such shifts were within about 5% of those of PySCF with all electrons, though each metal had only two or three gases. No larger cell was tried, and no second code has repeated a film.", "lab_check": "Against hydroxyls' measured O 1s shifts in eight crystalline hydroxides and oxyhydroxides, r²SCAN's were 14% (0.16 eV) off on average, mostly too small, which passes our bar of 25%. LAK's and HSE06's were 12% off. In amorphous InGaZnO₄, ZnGa₂O₄ and ZnAl₂O₄, seven separations of O 1s from a metal's line, less the same in that metal's own oxide, were 92% (0.23 eV) off in r²SCAN, which misses that bar, though the sources themselves scatter by 0.1 to 0.3 eV. The shifts of metal–metal bonds in GaSe and InSe had the right sign and were 33% too small, but are too few for a test. No shift at a vacancy or a hydride was checked.", "series": "XPS shifts: added H atoms in amorphous In–Ga–Zn oxide (In:Ga:Zn = 3:2:1)", "cell": {"name": "cell 5, site 117", "atoms_with_no_defect": "In36 Ga24 Zn12 O102", "side_Å": 12.98, "film's_density_g/cm³": 6.15}, "charge": "−1", "hydrogen_is": "a hydroxyl", "atoms_within_4_Å_of_the_defect_or_described_below,_by_their_numbers_in_this_cell,_xyz_in_Å": "H 174: 0.00 0.00 0.00; O 113: -0.89 -0.26 0.29; O 148: 1.56 1.69 -0.26; Ga 47: -2.22 0.44 -1.19; O 117: -1.38 2.08 -0.69; In 10: -0.99 -2.14 1.29; In 0: -1.90 1.52 1.42; O 81: 0.27 -2.95 -0.12; O 173: 0.17 -0.48 -2.94; In 5: 1.87 1.42 1.88; O 76: -0.13 2.04 2.27; O 151: 2.78 -1.10 -0.94; O 86: 2.37 -0.62 2.04; O 91: -2.45 -1.19 -1.94; In 35: 0.38 3.36 -0.52; O 78: -0.24 -1.50 3.10; In 14: 1.55 -2.19 -2.20; O 85: -3.46 0.61 0.23; In 32: 3.21 1.06 -1.41; Ga 58: 3.34 -1.56 0.79; Ga 55: -1.36 -1.55 -3.42", "about_this_form": ["In r²SCAN this form's highest filled level lies over the conduction edge or within 0.3 eV of it, so in a larger cell the band may take its electrons.", "Its H is bonded as at charge +1, and metals nearby trap the two further electrons. Except in Ga-rich films with no In, such forms nearly always lie over their site's form at +1 in HSE06, even with the Fermi level at the conduction edge."], "atoms": [{"line": "O 1s of atom 113", "is": "a hydroxyl's O", "neighbours_(and_how_many_O_each_metal_has)": "Ga at 2.10 Å (5 O), In at 2.14 Å (5 O), In at 2.33 Å (6 O); H at 0.973 Å", "from_the_defect_Å": 0.97, "in_the_perfect_film": "Ga at 2.02 Å (5 O), In at 2.09 Å (5 O), In at 2.12 Å (4 O), In at 2.35 Å (6 O)", "moved_from_there_Å": 0.17, "initial-state_shift_in_r²SCAN_eV": 0.77, "of_which_the_change_from_the_perfect_film_eV": 0.85, "shift_with_the_hole_eV": {"r²SCAN": 1.56, "LAK": 1.68, "HSE06": 1.57}}, {"line": "In 3d of atom 5", "is": "a metal with a share of the trapped electrons", "neighbours": "O at 2.11, 2.13 and 2.18 Å; nearest metal In at 2.88 Å", "from_the_defect_Å": 3.01, "in_the_perfect_film": "O at 2.04, 2.08, 2.10 and 2.12 Å; nearest metal In at 3.15 Å", "moved_from_there_Å": 1.42, "s_electrons_gained_in_r²SCAN": 0.18, "initial-state_shift_in_r²SCAN_eV": 0.03, "of_which_the_change_from_the_perfect_film_eV": -0.2, "shift_with_the_hole_eV": {"r²SCAN": -0.87, "LAK": -0.93, "HSE06": -0.98}}], "other_atoms_within_4_Å": {"columns": "the atom (and its neighbours), its distance from the defect in Å, its initial-state shift in r²SCAN, and the change in that from the perfect film, in eV", "rows": ["O 148 (In3) 2.31 -0.36 -0.24", "Ga 47 (5 O) 2.56 0.16 0.05", "O 117 (In2GaZn) 2.59 -0.10 0.01", "In 10 (5 O) 2.69 -0.01 0.17", "In 0 (6 O) 2.81 -0.32 0.07", "O 81 (In3Ga) 2.96 0.08 0.04", "O 173 (InGa2) 2.98 -0.18 0.01", "O 76 (In3) 3.05 -0.05 -0.02", "O 151 (In2Ga) 3.14 -0.19 -0.21", "O 86 (InGaZn) 3.18 -0.49 -0.49", "O 91 (Ga2Zn) 3.35 -0.04 -0.01", "In 35 (5 O) 3.42 0.02 0.03", "O 78 (InGaZn) 3.45 -0.48 -0.34", "In 14 (6 O) 3.47 -0.03 -0.06", "O 85 (In2Ga2) 3.52 -0.13 0.02", "In 32 (5 O) 3.66 0.04 -0.14", "Ga 58 (4 O) 3.77 -0.27 -0.18", "Ga 55 (5 O) 3.99 -0.07 0.03"]}, "initial-state_shifts_in_r²SCAN_of_the_cell's_101_O_other_than_a_hydroxyl's": {"mean_change_from_the_perfect_film_of_the_10_within_4_Å_eV": -0.12, "greatest_eV": {"here": 0.64, "at_the_same_sites_in_the_perfect_film": 0.63}, "number_over_+0.8_eV": {"here": 0, "at_the_same_sites_in_the_perfect_film": 0}}, "rough_addition_to_the_shifts_beside_the_defect_if_it_were_alone,_with_no_background_or_free_carriers,_as_a_point_charge_in_the_film's_calculated_static_permittivity_eV": -0.19, "mean_seconds_for_one_hole_on_16_vCPUs,_with_the_last_two_starting_from_r²SCAN's_orbitals": {"the start in PBEsol": 256, "r²SCAN": 480, "LAK": 576, "HSE06": 3458}, "run_times": ["r²SCAN ground state, with core levels and field gradients, in VASP, 2 runs (174 to 175 atoms): 596 to 741 s each on 16 vCPUs (AMD EPYC, Intel Xeon).", "single points with a core hole in r²SCAN, then LAK, then HSE06, in VASP, 2 runs (175 atoms): 4,411 to 5,131 s each on 16 vCPUs (AMD EPYC, Intel Xeon).", "LAK ground state, with core levels and field gradients, in VASP (175 atoms): 829 s on 16 vCPUs (AMD EPYC).", "HSE06 ground state, with core levels and field gradients, in VASP (175 atoms): 2,917 s on 16 vCPUs (Intel Xeon)."]}